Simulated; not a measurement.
{"formula": "Fe2WSi", "space_group": "P4/mmm", "property": "magnetic ordering temperature, exchange couplings and magnons", "method": {"name": "r²SCAN linear response, with a classical Monte Carlo", "program": "The DFT code and UppASD 6.0.2"}, "notes": ["The spins are turned slightly, with all the electrons free to relax, and the energy is mapped on E = −Σ J e·e over pairs of unit vectors, so a positive J favours parallel spins.", "The Curie–Weiss temperature is much rougher than an ordering temperature, and can have the wrong sign where couplings compete.", "A coupling's neighbours are the number of such pairs that an atom of its first site has, on average.", "The values leave out spin–orbit coupling.", "The remaining notes are on the crystal's structure and ground state.", "r²SCAN puts the magnetic metals Cr, Fe and Co too low in energy beside many of their compounds, so one that has been made can seem unstable, most of all where that element is among its competing phases.", "r²SCAN can give a metal moments that are too large, or that the real one lacks, and can choose the wrong order."], "caution": "Some of these results are doubtful; see the notes after them.", "structure": {"cell": {"a": 2.904, "c": 5.847}, "sites": [["Fe", "2g", 0, 0, 0.2719], ["W", "1c", 0.5, 0.5, 0], ["Si", "1d", 0.5, 0.5, 0.5]], "relaxed_in": "r²SCAN", "starting_structure": "a calculated one from the Alexandria database"}, "values": {"neel_temperature_K": 806, "mean_field_temperature_K": 1100, "curie_weiss_temperature_K": -695, "model_keeps_the_order": true, "magnon_bandwidth_meV": 447, "fastest_magnon_speed_km_per_s": 80, "mean_spins_with_what_they_induce_μB": {"Fe": 1.92}, "chief_couplings": [{"pair": "Fe–Fe", "distance_Å": 2.67, "neighbours": 1, "spins": "parallel", "J_meV": 61.3}, {"pair": "Fe–Fe", "distance_Å": 2.9, "neighbours": 4, "spins": "opposed", "J_meV": -37.0}, {"pair": "Fe–Fe", "distance_Å": 3.18, "neighbours": 1, "spins": "opposed", "J_meV": 3.9}, {"pair": "Fe–Fe", "distance_Å": 3.94, "neighbours": 4, "spins": "opposed", "J_meV": -17.9}, {"pair": "Fe–Fe", "distance_Å": 4.11, "neighbours": 4, "spins": "parallel", "J_meV": -12.1}, {"pair": "Fe–Fe", "distance_Å": 4.31, "neighbours": 4, "spins": "parallel", "J_meV": 5.6}, {"pair": "Fe–Fe", "distance_Å": 5.19, "neighbours": 4, "spins": "opposed", "J_meV": 4.8}]}, "ground_state": {"method": "r²SCAN", "program": "dft", "energy_above_hull_meV_per_atom": 163, "magnetic_order": "antiferromagnetic"}, "notes_on_the_results": {"notes": ["The state that began with all its spins parallel has lost its moments, and lies 108 meV per spin above this order in r²SCAN, which is far less than parallel spins do in the model. So its spins don't follow the model, and none of these values can be relied on.", "In this calculation it is a metal.", "All of one atom's couplings add up to: Fe +284 meV. In such a sum each counts as positive where it favours this order. The model fades them out between 12 and 24 Å, and each sum is of the faded ones, though the chief couplings are given whole. In the model, parallel spins lie 232 meV per spin above this order, with the structure held.", "In the model this order is stable against every small turn, so no spiral, canting or other order lies lower.", "The magnons are from linear spin-wave theory without anisotropy. The higher magnons would be broadened by the electrons' spin flips.", "The response is on a k-mesh of 864 points, with a smearing of 0.1 eV.", "A metal's distant couplings converge slowly. In our test on 142 metals of up to 16 atoms, by the force theorem, a k-mesh 1.5 times as fine, with the couplings faded out by 36 Å, changed the mean-field temperature by a median 1%. It changed those stiffnesses and magnon speeds that we would give as values by a median 3%, and one in ten by over 14%, and it reversed the order's stability against small turns in 9 of the metals."]}, "run_times": {"this_property": ["r²SCAN single point (8 atoms, 147 k-points, spin-polarised, light settings): 9 s on 4 vCPUs (Intel Xeon).", "r²SCAN single point with exchange couplings (8 atoms, 864 k-points, spin-polarised): 12 min on 4 vCPUs (Intel Xeon).", "UppASD, classical Heisenberg Monte Carlo temperature scan with the model's ground state and spin waves (4 spins and 4,704 couplings per cell, supercells of some thousands of spins): 8.7 min on 4 vCPUs (AMD EPYC).", "Together these used 83 vCPU-minutes."]}}